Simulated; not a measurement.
{"material": "amorphous SiO₂/largely crystalline HfO₂ with an oxide layer of 75% Nb and 25% Sc", "family": "dipole layers between amorphous silica and largely crystalline hafnia", "design": {"dopant": "Sc", "codopant": "Nb", "share": 75}, "added_cations_1e14_per_cm2": {"Nb": 5.44, "Sc": 1.81}, "method": "Learned potentials made this structure. NEP89 quenched the two films, and PET-MAD relaxed them, and then, with every mass set to 25 u, melted the middle of the stack at 5000 K, held it at 3200 K for 4.5 ps, cooled it to 1400 K in 9 ps and then to 100 K, and relaxed it. r²SCAN at 500 eV (PAW, Γ point, dipole correction) then relaxed it for up to 12 steps, towards 0.12 eV/Å. Atoms tagged 0 stayed where the potentials put them, and those tagged 2 moved as one body. The undoped stacks' and crystalline oxides' values were calculated beforehand in the DFT code, with the same PAW files. A threshold shift is the vacuum step of a blank, which is the same stack with a layer of HfO₂, less this stack's.", "check_against_measurements": "This method missed its check: for six elements, differences between mean shifts were 0.32 V off, where 0.25 was allowed and predicting no change gives 0.44. That supports a large change's direction, and not its size. The other quantities are unchecked. No measured shift was compared for Nb. Measured with Sc alone, in other stacks: −0.05 V for a whole film of its oxide, with fixed charge taken out (Adachi et al., ECS Transactions 11(4), 157, 2007).", "limits": "There is no silicon channel, gate metal or fixed charge, and the layer was put at the interface by hand. The potentials have no explicit long-range electrostatics. PET-MAD's energies favour large dipoles more than r²SCAN's do, so it probably exaggerates differences between layers. The slab's free faces can set its gap. The melt's height is fixed by an assumed volume for each oxide, which the added thickness mostly repeats.", "note": "This is one small glass. Its step scatters from glass to glass by 0.6 to 1.2 V, depending on the layer, so only the mean of many is a prediction. A state's shares are as the DFT code divides it among the atoms, and another division would give other shares.", "zero_of_the_shifts": "The blank only adds HfO₂ to HfO₂, which should shift nothing, yet its vacuum step lies 0.26 ± 0.05 V from that of the stack with no layer, for an unknown cause. So the zero of these shifts is unsure by about that much, and those from the blank were mostly more negative than the measured ones. This layer's mean shift is negative from the blank and positive from the stack with no layer, so the calculation doesn't show which way it moves a threshold.", "threshold_shift_of_all_cells_V": {"mean": -0.205, "standard_error": 0.066, "cells": 126, "mean_from_the_stack_with_no_layer": 0.056}, "r2SCAN": {"vacuum_step_hafnia_less_silica_eV": 0.048, "slab_gap_eV": 3.271, "highest_filled_state_shares": {"Si": 0.0, "O": 0.93, "Hf": 0.05, "Nb": 0.01, "Sc": 0.0}, "lowest_empty_state_shares": {"Si": 0.0, "O": 0.33, "Hf": 0.03, "Nb": 0.63, "Sc": 0.01}, "threshold_shift_V": -2.14, "largest_force_left_eV_per_angstrom": 0.103, "dopants": {"Nb": {"effective_coordination_number": 4.53, "oxygen_bond_angstrom": 1.919, "share_of_its_oxygens_on_Si": 0.0, "share_of_its_oxygens_on_Hf": 0.6}, "Sc": {"effective_coordination_number": 4.25, "oxygen_bond_angstrom": 2.009, "share_of_its_oxygens_on_Si": 0.11, "share_of_its_oxygens_on_Hf": 0.44}}, "Si_O_Si_bridges": 48, "oxygens_on_one_Si": 0, "O_O_bonds": 0}, "structure_from_the_learned_potentials": {"cell_angstrom": [10.5, 10.5, 30.0], "elements": "Si O Si Si Si O O O O Si O O Si O O O O O Si O O Si O O Si Si O Si O Si O O O O Si O O Si O Si O O O Si Si O Si Si Si O Si O O O Si O O O O O O O O Si O O O O O Si O O O Hf Hf Hf Hf Hf Hf O Hf O Hf O O O O O Hf Hf O O O O Hf O O O Hf O O O O O Hf O O O O Hf Hf Hf Hf O O O O O O O O Hf O Hf O O O Hf O O O O Hf O O O O Hf O Hf O O Hf O O O O Nb O O Nb O O Nb O O Sc Nb Nb Sc O O O O O O Nb O O O", "tags": "11110110001110111110001100100110001001000111100100111100011001000011011112122121111121212221122221111212121121221211221111211221112211222222122211111111111111111111111111", "positions_angstrom": [[9.327, 8.633, 12.013], [8.941, 10.186, 12.067], [6.565, 7.69, 12.137], [2.271, 7.246, 9.7], [8.864, 7.868, 6.588], [10.052, 2.157, 12.095], [1.655, 5.949, 10.503], [5.533, 2.681, 6.926], [7.373, 4.471, 6.286], [2.384, 2.802, 9.141], [2.909, 6.951, 16.477], [9.262, 4.02, 10.553], [5.071, 4.932, 11.954], [10.433, 10.126, 8.816], [4.435, 10.02, 10.718], [8.77, 1.276, 10.004], [9.345, 8.048, 10.48], [3.19, 1.664, 9.933], [8.035, 7.49, 9.662], [9.747, 3.645, 5.637], [7.304, 3.575, 8.73], [9.928, 2.061, 6.017], [5.903, 6.229, 12.495], [0.319, 8.648, 12.644], [4.35, 5.27, 9.045], [6.373, 3.944, 7.436], [2.279, 8.394, 10.827], [0.784, 9.171, 7.804], [3.167, 4.187, 8.926], [2.001, 5.515, 12.05], [0.824, 4.366, 12.321], [6.188, 0.344, 5.907], [8.029, 0.079, 7.752], [1.421, 7.861, 8.49], [0.094, 3.426, 11.182], [2.064, 2.247, 7.678], [4.922, 0.519, 8.259], [5.89, 2.014, 12.068], [10.311, 8.581, 6.667], [8.949, 4.845, 6.418], [3.718, 6.763, 9.125], [2.037, 6.845, 12.968], [8.097, 7.816, 12.746], [8.491, 4.546, 9.253], [4.573, 0.842, 9.798], [1.906, 10.106, 7.121], [2.13, 1.106, 6.544], [8.773, 1.19, 11.613], [5.07, 1.144, 6.759], [5.334, 5.141, 7.777], [4.46, 9.921, 12.351], [5.574, 8.812, 12.752], [5.678, 1.82, 10.468], [7.86, 5.907, 9.79], [7.746, 10.481, 6.146], [3.649, 1.097, 5.961], [9.071, 6.394, 5.913], [5.228, 4.946, 10.352], [5.611, 3.53, 12.559], [9.815, 1.931, 7.646], [0.899, 1.515, 5.546], [4.935, 0.919, 12.837], [9.45, 4.824, 7.975], [9.256, 0.728, 8.585], [8.181, 7.773, 8.073], [7.981, 8.925, 5.707], [3.468, 4.886, 12.241], [7.449, 1.728, 12.301], [8.751, 1.072, 5.429], [1.903, 8.377, 12.408], [6.741, 8.01, 10.524], [1.054, 3.016, 9.999], [5.94, 2.55, 17.255], [7.057, 9.234, 24.142], [5.239, 7.761, 19.012], [8.807, 6.649, 23.043], [5.304, 1.398, 23.04], [3.474, 5.085, 20.457], [5.304, 6.647, 23.044], [8.38, 3.16, 14.396], [6.889, 5.22, 20.467], [10.203, 3.471, 19.531], [1.588, 2.637, 19.135], [9.051, 1.865, 17.282], [1.803, 0.028, 24.511], [1.605, 9.883, 16.458], [0.06, 5.241, 22.563], [6.912, 0.623, 15.816], [0.056, 9.236, 24.142], [1.804, 6.648, 23.047], [0.052, 10.49, 22.558], [5.109, 5.457, 16.346], [1.81, 3.966, 20.626], [3.553, 10.485, 22.556], [0.056, 3.984, 24.144], [7.056, 2.511, 22.752], [1.803, 2.834, 24.568], [5.284, 9.157, 20.489], [9.085, 8.022, 18.359], [6.992, 0.785, 18.917], [8.739, 6.015, 20.982], [8.807, 8.085, 24.569], [1.367, 4.799, 17.671], [5.304, 0.026, 24.513], [7.219, 9.982, 20.445], [0.056, 7.766, 22.752], [4.218, 0.849, 18.594], [0.163, 4.61, 15.24], [8.803, 0.027, 24.517], [3.593, 10.296, 20.379], [8.806, 1.398, 23.042], [3.556, 9.234, 24.141], [0.324, 10.068, 20.474], [1.805, 8.088, 24.571], [1.805, 2.094, 14.091], [3.305, 8.745, 18.705], [7.057, 10.484, 22.557], [3.554, 7.76, 22.755], [7.316, 3.427, 19.599], [0.454, 7.233, 16.639], [1.798, 6.416, 20.902], [8.752, 2.109, 19.253], [0.055, 2.518, 22.749], [5.364, 2.475, 19.3], [1.989, 1.29, 20.641], [7.056, 7.761, 22.753], [8.802, 5.276, 24.514], [7.652, 2.5, 16.05], [8.78, 1.05, 20.93], [1.525, 1.989, 17.058], [5.305, 2.834, 24.566], [3.552, 5.233, 22.561], [0.157, 5.327, 20.44], [5.176, 3.99, 20.674], [7.053, 5.235, 22.558], [3.554, 2.511, 22.753], [5.303, 5.275, 24.516], [3.554, 3.982, 24.144], [8.807, 2.835, 24.57], [1.802, 1.4, 23.039], [5.213, 1.226, 20.933], [5.306, 8.085, 24.567], [7.056, 3.982, 24.142], [1.805, 5.277, 24.523], [9.087, 9.055, 20.349], [3.007, 9.445, 12.978], [4.124, 0.743, 15.725], [1.903, 8.348, 17.45], [0.147, 0.913, 18.892], [0.576, 8.682, 18.791], [10.242, 5.481, 16.815], [9.253, 9.616, 17.077], [5.449, 9.055, 17.297], [5.495, 0.362, 16.993], [8.449, 4.352, 16.895], [1.993, 9.244, 20.914], [7.036, 5.706, 16.827], [3.435, 5.258, 17.058], [2.738, 2.049, 15.608], [10.306, 2.945, 14.186], [5.284, 6.532, 20.896], [9.905, 6.186, 18.78], [7.199, 8.424, 19.062], [3.268, 3.787, 15.743], [3.831, 6.145, 18.763], [6.506, 6.05, 18.673], [10.421, 0.466, 16.769], [10.081, 1.103, 15.104], [8.484, 6.952, 16.713], [3.526, 3.534, 18.736]]}, "structure_after_r2SCAN": {"cell_angstrom": [10.5, 10.5, 30.0], "elements": "Si O Si Si Si O O O O Si O O Si O O O O O Si O O Si O O Si Si O Si O Si O O O O Si O O Si O Si O O O Si Si O Si Si Si O Si O O O Si O O O O O O O O Si O O O O O Si O O O Hf Hf Hf Hf Hf Hf O Hf O Hf O O O O O Hf Hf O O O O Hf O O O Hf O O O O O Hf O O O O Hf Hf Hf Hf O O O O O O O O Hf O Hf O O O Hf O O O O Hf O O O O Hf O Hf O O Hf O O O O Nb O O Nb O O Nb O O Sc Nb Nb Sc O O O O O O Nb O O O", "tags": "11110110001110111110001100100110001001000111100100111100011001000011011112122121111121212221122221111212121121221211221111211221112211222222122211111111111111111111111111", "positions_angstrom": [[9.341, 8.662, 12.008], [8.936, 10.209, 12.089], [6.587, 7.698, 12.12], [2.278, 7.254, 9.702], [8.864, 7.868, 6.588], [10.157, 2.13, 12.097], [1.651, 5.969, 10.508], [5.533, 2.681, 6.926], [7.373, 4.471, 6.286], [2.384, 2.802, 9.141], [3.672, 7.186, 16.71], [9.282, 4.014, 10.566], [5.102, 4.937, 11.938], [10.433, 10.126, 8.816], [4.454, 10.031, 10.717], [8.798, 1.275, 10.018], [9.349, 8.084, 10.467], [3.205, 1.673, 9.93], [8.05, 7.494, 9.663], [9.747, 3.645, 5.637], [7.304, 3.575, 8.73], [9.928, 2.061, 6.017], [5.936, 6.236, 12.448], [0.342, 8.672, 12.609], [4.35, 5.27, 9.045], [6.373, 3.944, 7.436], [2.314, 8.401, 10.824], [0.784, 9.171, 7.804], [3.167, 4.187, 8.926], [2.034, 5.544, 12.049], [0.883, 4.37, 12.317], [6.188, 0.344, 5.907], [8.029, 0.079, 7.752], [1.421, 7.861, 8.49], [0.116, 3.418, 11.202], [2.064, 2.247, 7.678], [4.922, 0.519, 8.259], [5.946, 2.023, 12.07], [10.311, 8.581, 6.667], [8.949, 4.845, 6.418], [3.718, 6.763, 9.125], [2.047, 6.871, 12.967], [8.116, 7.826, 12.724], [8.502, 4.537, 9.266], [4.592, 0.854, 9.807], [1.906, 10.106, 7.121], [2.13, 1.106, 6.544], [8.838, 1.226, 11.645], [5.07, 1.144, 6.759], [5.334, 5.141, 7.777], [4.493, 9.931, 12.352], [5.591, 8.806, 12.735], [5.713, 1.817, 10.469], [7.894, 5.909, 9.804], [7.746, 10.481, 6.146], [3.649, 1.097, 5.961], [9.071, 6.394, 5.913], [5.245, 4.939, 10.334], [5.63, 3.537, 12.543], [9.815, 1.931, 7.646], [0.899, 1.515, 5.546], [5.015, 0.909, 12.832], [9.45, 4.824, 7.975], [9.256, 0.728, 8.585], [8.181, 7.773, 8.073], [7.981, 8.925, 5.707], [3.502, 4.932, 12.218], [7.52, 1.821, 12.31], [8.751, 1.072, 5.429], [1.928, 8.402, 12.406], [6.75, 8.02, 10.503], [1.054, 3.03, 9.987], [6.597, 2.836, 17.406], [7.777, 9.576, 24.3], [5.951, 8.071, 19.213], [9.527, 6.992, 23.201], [6.025, 1.74, 23.198], [4.191, 5.391, 20.629], [6.025, 6.99, 23.202], [8.944, 3.272, 14.472], [7.616, 5.525, 20.63], [10.924, 3.763, 19.642], [2.296, 2.932, 19.234], [9.723, 2.117, 17.39], [2.524, 0.371, 24.669], [2.299, 10.113, 16.644], [0.78, 5.584, 22.721], [7.573, 0.877, 16.01], [0.776, 9.579, 24.3], [2.525, 6.99, 23.205], [0.772, 10.833, 22.716], [5.843, 5.632, 16.518], [2.535, 4.259, 20.732], [4.274, 10.828, 22.714], [0.776, 4.327, 24.302], [7.777, 2.853, 22.91], [2.523, 3.177, 24.726], [5.99, 9.477, 20.673], [9.763, 8.264, 18.585], [7.697, 1.113, 19.086], [9.464, 6.356, 21.111], [9.527, 8.428, 24.727], [2.089, 5.026, 17.762], [6.025, 0.369, 24.671], [7.92, 10.318, 20.616], [0.777, 8.109, 22.91], [4.914, 1.152, 18.752], [0.759, 4.786, 15.345], [9.524, 0.37, 24.675], [4.296, 10.608, 20.553], [9.527, 1.741, 23.2], [4.276, 9.576, 24.299], [1.031, 10.376, 20.638], [2.526, 8.43, 24.729], [2.422, 2.42, 14.138], [4.004, 9.027, 18.891], [7.778, 10.826, 22.715], [4.275, 8.103, 22.913], [8.056, 3.745, 19.745], [1.233, 7.445, 16.696], [2.511, 6.711, 21.041], [9.469, 2.405, 19.379], [0.775, 2.861, 22.907], [6.098, 2.776, 19.452], [2.682, 1.595, 20.764], [7.777, 8.103, 22.911], [9.523, 5.619, 24.672], [8.277, 2.773, 16.22], [9.509, 1.379, 21.076], [2.197, 2.253, 17.154], [6.026, 3.177, 24.724], [4.272, 5.576, 22.719], [0.881, 5.606, 20.599], [5.898, 4.298, 20.81], [7.773, 5.577, 22.716], [4.275, 2.854, 22.911], [6.024, 5.618, 24.674], [4.274, 4.325, 24.302], [9.527, 3.178, 24.728], [2.523, 1.742, 23.196], [5.935, 1.544, 21.09], [6.026, 8.428, 24.725], [7.776, 4.325, 24.3], [2.526, 5.62, 24.681], [9.788, 9.367, 20.534], [3.036, 9.466, 12.969], [4.757, 1.031, 15.832], [2.614, 8.588, 17.639], [0.844, 1.195, 19.015], [1.28, 8.905, 18.966], [10.966, 5.747, 16.927], [9.96, 9.834, 17.278], [6.109, 9.334, 17.447], [6.112, 0.63, 17.13], [9.111, 4.605, 17.006], [2.698, 9.56, 21.091], [7.755, 6.001, 17.001], [4.177, 5.47, 17.256], [3.361, 2.334, 15.669], [10.871, 3.124, 14.28], [6.014, 6.849, 21.059], [10.661, 6.424, 18.901], [7.89, 8.775, 19.223], [3.964, 4.032, 15.862], [4.596, 6.422, 18.941], [7.273, 6.388, 18.85], [11.098, 0.701, 16.928], [10.809, 1.271, 15.233], [9.244, 7.212, 16.896], [4.244, 3.845, 18.841]]}, "run_times": ["melt and quench of 2 cells with the learned potential PET-MAD, 64 runs (170 atoms): 2,147 to 6,907 s each on 4 vCPUs (AMD EPYC, Intel Xeon).", "r²SCAN relaxation, 126 runs (170 atoms): 148 to 974 s each on 16 vCPUs (AMD EPYC, Intel Xeon).", "HSE06 single point, 4 runs (170 atoms): 543 to 800 s each on 16 vCPUs (AMD EPYC, Intel Xeon)."]}